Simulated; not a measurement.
{"formula": "SnTaNbO6", "space_group": "Cm", "property": "Seebeck coefficient against doping and temperature", "of": {"carriers": "holes"}, "method": {"name": "Boltzmann equation at a constant relaxation time, on HSE06's bands with spin–orbit coupling, as our own script fitted them to its levels and r²SCAN's", "program": "The DFT code and BoltzTraP2 26.3.1", "known_error": "In our only tests with gaps over 1 eV in r²SCAN, on three oxides and TiCoSb, whose gaps reach 2.2 eV, it fell short of all 14 measured coefficients, typically by a third."}, "notes": ["BoltzTraP2 interpolated the bands from 448 k-points that symmetry leaves distinct, and misses further points near the edges by about 1 meV.", "Each mass is that of one parabolic band with as many holes and the same conductivity or Seebeck coefficient.", "The values without an axis are for grains of all orientations side by side. In so low a symmetry the axes are the conductivity's principal ones, which are found anew at each doping and temperature.", "While one sign of carrier conducts, the coefficient depends on how the relaxation time changes with energy, and not on its length. The second set of values has scattering in proportion to the density of states, which in doped crystals missed measurements by more, nearly always falling short, and sometimes had the wrong sign.", "Doping only moves the Fermi level in the static crystal's bands, which is crude at 10²¹ per cm³. Phonon drag and polarons are left out, and whether the crystal can be so doped or so heated isn't calculated.", "The remaining notes are on the crystal's structure and ground state.", "The gap in r²SCAN is typically 20 to 30% too narrow, by our tests."], "caution": "Some of these results are doubtful; see the notes after them.", "values": {"net_doping_per_cm3": [1e+18, 1e+19, 1e+20, 1e+21], "seebeck_coefficient_microvolt_per_K": {"300 K": [684, 485, 289, 106], "600 K": [754, 556, 358, 164], "900 K": [790, 592, 393, 197]}, "seebeck_coefficient_with_scattering_by_density_of_states_microvolt_per_K": {"300 K": [631, 434, 245, 85], "600 K": [730, 531, 335, 154], "900 K": [784, 586, 388, 200]}, "seebeck_coefficient_by_axis_microvolt_per_K": {"best conducting": {"300 K": [676, 478, 281, 94], "600 K": [740, 542, 344, 178], "900 K": [800, 601, 403, 204]}, "second": {"300 K": [697, 499, 302, 120], "600 K": [769, 571, 373, 150], "900 K": [779, 580, 382, 188]}, "third": {"300 K": [670, 472, 276, 101], "600 K": [751, 553, 355, 166], "900 K": [794, 595, 397, 202]}}, "conductivity_over_relaxation_time_1e18_per_ohm_m_s": {"300 K": [0.011, 0.11, 1.1, 10], "600 K": [0.0099, 0.099, 0.98, 9.2], "900 K": [0.009, 0.09, 0.89, 8.5]}, "conductivity_over_relaxation_time_by_axis_1e18_per_ohm_m_s": {"best conducting": {"300 K": [0.017, 0.17, 1.7, 15], "600 K": [0.014, 0.14, 1.4, 13], "900 K": [0.013, 0.13, 1.3, 13]}, "second": {"300 K": [0.013, 0.13, 1.3, 13], "600 K": [0.013, 0.13, 1.3, 12], "900 K": [0.012, 0.12, 1.2, 11]}, "third": {"300 K": [0.003, 0.03, 0.29, 2.4], "600 K": [0.0024, 0.024, 0.24, 2.2], "900 K": [0.0022, 0.022, 0.22, 2.1]}}, "fermi_level_below_the_valence_band_top_eV": {"300 K": [-0.14, -0.08, -0.02, 0.07], "600 K": [-0.34, -0.22, -0.09, 0.05], "900 K": [-0.55, -0.37, -0.19, 0.01]}, "conductivity_mass_in_electron_masses": {"300 K": [2.5, 2.5, 2.5, 2.8], "600 K": [2.9, 2.9, 2.9, 3.1], "900 K": [3.1, 3.1, 3.2, 3.3]}, "seebeck_mass_in_electron_masses": {"300 K": [4.4, 4.4, 4.3, 3.9], "600 K": [3.8, 3.8, 3.7, 3.5], "900 K": [3.3, 3.3, 3.3, 3.1]}, "highest_power_factor_over_relaxation_time_1e10_W_per_m_K2_s": {"300 K": 13, "600 K": 25, "900 K": 33}, "doping_at_that_power_factor_per_cm3": {"300 K": 5e+20, "600 K": 9e+20, "900 K": 1e+21}, "seebeck_coefficient_at_that_power_factor_microvolt_per_K": {"300 K": 164, "600 K": 174, "900 K": 197}, "gap_of_these_bands_eV": 3.1}, "structure": {"cell": {"a": 9.937, "b": 3.839, "c": 7.643, "beta": 113.42}, "sites": [["Sn", "2a", 0, 0, 0], ["Ta", "2a", 0.1856, 0, 0.6486], ["Nb", "2a", 0.8271, 0, 0.4028], ["O", "2a", 0.0358, 0, 0.7371], ["O", "2a", 0.3076, 0, 0.4664], ["O", "2a", 0.3534, 0, 0.8748], ["O", "2a", 0.7009, 0, 0.1607], ["O", "2a", 0.7088, 0, 0.5972], ["O", "2a", 1.0049, 0, 0.3827]], "relaxed_in": "r²SCAN", "starting_structure": "a calculated one, made by putting other elements into a structure from the Materials Project or the Crystallography Open Database and relaxing it with the learned potential PET-OMat"}, "ground_state": {"method": "r²SCAN", "program": "dft", "energy_above_hull_meV_per_atom": 86, "magnetic_order": "none"}, "notes_on_the_results": {"notes": ["The bands are r²SCAN's, corrected by a fit to HSE06's own levels at 60 k-points. Near the edges the fit misses a point that is left out of it by about 1 meV, on average.", "The bands have a gap of 3.10 eV, against a gap of 2.38 eV in r²SCAN with spin–orbit coupling.", "Within 0.3 eV of their top, the valence bands have maxima at a point near k = (0.01, 0.42, −0.5) (2 valleys). Here k is in the reciprocal axes of the conventional cell. Valleys with a barrier of under 15 meV between them count as one.", "The highest power factor is sought among the dopings of 10¹⁷ to 10²¹ per cm³ that give the coefficient the carriers' own sign, and leave the Fermi level within 0.5 eV of the gap. At 900 K it is still rising at one of those limits."]}, "run_times": {"this_property": ["r²SCAN+SOC single point with band energies, 6 runs (9 atoms, 72 k-points): from 9 s (bands at 12 k-points) to 38 s (bands at 151 k-points) on 16 vCPUs, summing to 1.8 min.", "Gaussian-process model of a hybrid's correction to the bands, 3 runs: 2 to 3 s each on 4 vCPUs (AMD EPYC), summing to 8 s.", "HSE06+SOC single point with band energies, 2 runs (9 atoms, 30 k-points, light settings): 59 s (bands at 20 k-points) and 85 s (bands at 28 k-points) on 16 vCPUs.", "BoltzTraP2, band interpolation and Boltzmann transport (9 atoms, 8 bands, 448 irreducible k-points): 10 s on 4 vCPUs (AMD EPYC).", "BoltzTraP2, band interpolation and search for valleys (9 atoms, 8 bands, 448 irreducible k-points): 6 s on 4 vCPUs (AMD EPYC).", "Together these used 68 vCPU-minutes."]}}